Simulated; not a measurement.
{"formula": "CsCrCl3", "space_group": "C2/c", "property": "core-level binding energy in X-ray photoemission", "of": {"line": "Cl 2p3/2"}, "method": {"name": "HSE06 without the valence electrons' spin–orbit coupling, with a core electron taken out of one atom in a supercell of 50 atoms, and the valence electrons relaxed (ΔSCF)", "program": "dft", "known_error": "In our tests without moments, this calculation in HSE06 missed 25 measured lines of B to Ti by 0.45 eV on average, mostly on the low side."}, "notes": ["The spins were started in the crystal's antiferromagnetic order, but without its U.", "Counted from the valence band's top, an energy tells as much of that top as of the atom's charge, and a spectrum that is counted from the Fermi level would lie higher.", "The sites of Cl are numbered as the structure lists them, and a value without a site is the mean over its atoms.", "The energies are the calculation's own, with no measured line to set their scale. In the supercell, the DFT code's search for a lower state of the electrons was off. Satellites, vibrations and surfaces are left out.", "The remaining notes are on the crystal's structure and ground state.", "In our tests on five chlorides and bromides, the gap in r²SCAN with a U was up to 1.5 eV too narrow.", "r²SCAN+U+rVV10 can choose the wrong magnetic order, or give one to a crystal that really has none.", "With a U, an order of the d orbitals can distort a crystal far more than it really does."], "values": {"binding_energy_from_the_valence_band_top_eV": 197.62, "binding_energy_from_the_valence_band_top_by_site_eV": {"Cl1": 197.89, "Cl2": 197.49}, "counted_from": "the valence band's top"}, "structure": {"cell": {"a": 7.249, "b": 12.277, "c": 6.157, "beta": 92.75}, "sites": [["Cs", "4e", 0, 0.3367, 0.25], ["Cr", "4a", 0, 0, 0], ["Cl", "4e", 0, 0.8464, 0.25], ["Cl", "8f", 0.2431, 0.0842, 0.2181]], "relaxed_in": "r²SCAN+U+rVV10 (U = 1 eV on Cr)", "starting_structure": "a calculated one from the Materials Project"}, "ground_state": {"method": "r²SCAN+U+rVV10", "program": "dft", "energy_above_hull_meV_per_atom": 0, "magnetic_order": "antiferromagnetic"}, "notes_on_the_results": {"notes": ["The same calculation in plain r²SCAN gives a mean of 201.09 eV. Part of that difference is the core's own, and alike in all of the element's crystals.", "The hole leaves the supercell charged. The DFT code adds 0.57 eV for its periodic images, with the electrons' permittivity of 3.1 to 3.4 that it gives in PBEsol+U.", "The remaining notes are on the crystal's structure and ground state.", "The crystal's relaxation began in space group P6_3/mmc with 10 atoms in the primitive cell, and didn't keep that symmetry."]}, "run_times": {"this_property": ["HSE06 single point (10 atoms, 45 k-points, spin-polarised): 4.3 min on 16 vCPUs (AMD EPYC).", "PBEsol+U DFPT permittivity and Born charges with their ground state (10 atoms, 80 k-points, further k-points of its own for the field's response, spin-polarised): 36 s on 16 vCPUs (AMD EPYC).", "pydefect, image-charge correction: 1 s on 4 vCPUs (Intel Xeon).", "HSE06 ΔSCF core-level binding energy from a ground state and a core-hole run, 2 runs (50 atoms, 9 k-points, spin-polarised): 88 to 92 min each on 32 vCPUs.", "r²SCAN+U+rVV10 single point (10 atoms, 45 k-points, spin-polarised): 9 s on 16 vCPUs (Intel Xeon).", "r²SCAN single point (10 atoms, 45 k-points, spin-polarised): 38 s on 4 vCPUs (Intel Xeon).", "r²SCAN ΔSCF core-level binding energy from a ground state and a core-hole run, 2 runs (50 atoms, 9 k-points, spin-polarised): 4.2 to 4.6 min each on 16 vCPUs (Intel Xeon).", "Together these used 99 vCPU-hours."]}}